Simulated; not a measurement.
{"what": "Modifying a surface, as before an etch: added HCl, on a rearranged form of hydroxylated tetragonal SrTiO₃(001), SrO-ended, with OH that bridge two Sr and lattice OH", "coverage": "6 HCl molecules in the cell, which is 5.0 per nm², or 3/2 for each (1×1) cell of the unreconstructed face (a tetragonal cell, with twice the cubic one's area)", "series": "The coverage changes, through 1, 2, 4, 6 and 8 in the cell.", "method": "Plane-wave PAW DFT in our DFT code, with a smooth cutoff centred on 570 eV, a Γ-centred 2×2 mesh, a dipole correction, and Gaussian smearing of 0.02 eV, extrapolated to zero. Slabs and gases were relaxed in r²SCAN+rVV10. RPBE, rev-vdW-DF2 and HSE06 are single points on the r²SCAN+rVV10 structures and lattice, and of those only rev-vdW-DF2 has dispersion. The cell keeps the untreated lattice, so a modified layer can be strained. Energies have no zero-point, thermal or spin–orbit terms, and none is a barrier. Each slab's energy had a search for lower electronic states, spin-polarised ones included (a lighter one in HSE06). Each gas is the lowest of a few shapes, in each functional's own lowest spin, which needn't be the measured ground state.", "starting_surface": "Sr₂₄Ti₁₆H₁₆O₆₄, over 121.1 Å². The slab was cut from the bulk crystal, with 5 planes, of which the lowest 2 are held. Water was split on it, at places that were sought with the learned potential PET-MAD and ranked in r²SCAN+rVV10. Its back has the same ending, which is held too. This slab is the plain cut of the crystal's low-temperature form, and leaves out any reconstruction of the real face. Its octahedra have turned to tilt mainly about an axis in the plane, unlike the bare slab's. Its indices are the cubic cell's. All that, and any count in its name, describes the surface as it was first made. A further search with nothing added, on learned potentials and then in DFT, found a rearranged form, which is the start here. Its energy against the first, in eV a cell, is -0.54 in r²SCAN+rVV10, -0.67 in RPBE and -0.52 in rev-vdW-DF2. Back bonds broken: none. New ones: none. A real surface needn't have this form.", "search": "Basin hopping with short anneals, on the learned potentials PET-MAD-XS and PET-MAD-S (1.6), which have no spin, tried 11,756 structures, with the added atoms on the surface, in its bonds and beneath it. From the lowest, 200 more were tried on another learned potential. The lowest from a search that began on the surface as it was first made was a start and a candidate too. The lowest structures at a neighbouring coverage (after a further search) and with other added elements were also tried here, first on a learned potential. The structure shown was missed by this coverage's own search, and found by a further search from a neighbouring coverage's lowest. The surface's own atoms could move, but none was added or lost. A structure didn't count if a molecule had come off (but for a hydride that hydrogen bonds hold), if two like added atoms had bonded, if one lay among the held atoms, or if it stood over 6 Å above the starting top. DFT calculated 26 of them and relaxed 22, with PET-MAD-S choosing the optimiser's steps. The lowest in this cell needn't be the real surface's form, nor one that it can reach.", "known_errors": "This surface's values haven't been checked against measurements. On elemental metals, r²SCAN+rVV10 overbound 14 measured adatoms by a mean 12% of their bonds (0.41 eV), and RPBE erred by 5%. Against nine measured enthalpies of reactions among main-group gases, the bare electronic energies were off by a mean 2% (0.16 eV) in r²SCAN+rVV10, 8% in RPBE, 5% in rev-vdW-DF2 and 2% in HSE06. Against four of tungsten's fluorides, which also lack spin–orbit coupling, r²SCAN+rVV10 overbound by a mean 7% (0.9 eV). Removal energies haven't been checked against measurements, and aren't etch rates. They can jump by several eV between coverages, with how well the hole heals. Of about 1,600 whose remaining atoms another calculation also reached, a fifth were over 10% lower with the rest in its lowest known form. RPBE's removal energies can be far below the others'. In one test each on Si, TiN and HfO₂, relaxing the slabs in RPBE at its own volume raised them by 1, 5 and 19% (up to 0.65 eV), which closed under a fifth of that difference. A second search, twice as hard and from another seed, ended over 0.05 eV a cell above or below the first in 3 of 78 plain overlayers, and in 33 of 76 rebuilt layers. Those 33 differed by a median 3% of the mean reaction energy (0.04 eV), and four by over 10%. On the same structures and one k-point, VASP differed from our DFT code by a mean 0.7% in both 173 reaction energies (0.01 eV) and 100 removal energies (0.03 eV). Lower structures can still have been missed. A rebuilt layer's shift of levels depends on the structure that its search ended in, which all the methods share. In 76 such layers a second search moved it by a mean 22% (0.24 eV) in r²SCAN+rVV10, and by up to 2 eV, with a change of sign. It moved 78 plain overlayers' shifts by a mean 4%, and seven of those by 0.05 to 0.5 eV.", "lowest_structure_in_r²SCAN+rVV10": "Back bonds broken in the cell: 13 (6 of them to the starting surface's bridging OH, NHₓ or F). Added atoms that lie beneath a neighbour, other than H on N, O or a halogen: 1. Atoms other than H, N, O, S and halogens that lie over 1.2 Å from the starting places that they best match: 2 Sr (up to 3.5 Å; 2 lifted by over 1.5 Å, and at most 2.6). Still whole: 0 of the 6 HCl. New bonds among the surface's own atoms: 1 Ti–O and 2 Sr–O. These changes count from the rearranged start. Of the back bonds of the surface as it was first made it breaks fewer (11), so some may only undo that rearrangement. New bonds to the starting surface's terminal groups aren't counted, though those can take part. Formed, and still on the surface: 4 H₂O (4 bonded to an atom of the surface).", "reaction_energies_eV (negative is downhill)": [{"reaction": "HCl(g) → HCl(surface, split or whole)", "mean_from_the_starting_surface": {"r²SCAN+rVV10": -1.78, "RPBE": -1.35, "rev-vdW-DF2": -1.62, "HSE06": -1.6}, "methods_on_its_sign": "they agree", "mean_from_4_to_6_in_the_cell": {"r²SCAN+rVV10": -1.41, "RPBE": -1.35, "rev-vdW-DF2": -1.36, "HSE06": -1.39}}], "taking_off_an_atom": {"about": "The energy to take one atom of the surface into the gas, alone or with ligands from within 5 Å. PET-MAD-S ranked up to 12 unlike atoms that have enough within that reach, mostly with only their own and the nearest others, and DFT relaxed what the easiest of those left behind. That had no further search, so each value is an upper bound on its reaction's energy in this cell. A lone atom was taken from a modified site. Bonds and moves are net changes, since a like atom can drop into the hole. Only these products were tried.", "from_this_surface": [{"leaves_as": "SrCl₂(g)", "its_unpaired_electrons_in_r²SCAN+rVV10": 0, "energy_eV": {"r²SCAN+rVV10": 4.27, "RPBE": 2.54, "rev-vdW-DF2": 3.95, "HSE06": 3.35}, "methods_on_the_sign": "they agree", "bonds_cut": {"Sr–O": 2, "Sr–Cl": 3}, "its_ligands": "It had 2 of its 2 ligands already.", "atoms_tried": 2, "largest_move_of_the_rest_Å": 3.09}, {"leaves_as": "H₂O(g)", "its_unpaired_electrons_in_r²SCAN+rVV10": 0, "energy_eV": {"r²SCAN+rVV10": 0.8, "RPBE": 0.49, "rev-vdW-DF2": 0.73, "HSE06": 0.64}, "methods_on_the_sign": "they agree", "bonds_cut": {"Sr–O": 1}, "its_ligands": "It had 2 of its 2 ligands already.", "atoms_tried": 3, "largest_move_of_the_rest_Å": 0.12}]}, "the_modified_layer": {"about": "All in r²SCAN+rVV10, as means over each group. For the surface's own atoms, two numbers are the values before and after the modification. Bonds are judged by distance. A back bond joins two of the starting surface's atoms, other than H and terminal groups, and counts as broken once it's 25% longer or another atom has gone into it. ICOHP (more negative for a stronger covalent bond, and not a bond energy) and the bond order ICOBI come from our DFT code's own, still provisional projection, and compare only between bonds of the same elements. Bader's charges are left out where their basins are in doubt. Löwdin's depend on the projection, and show only trends. An H on an anion can lie near enough to Sr to count as bonded to it, here and in the removals, which is only a contact.", "added_atoms": [{"atoms": "2 Cl, bonded to 3 Sr", "height_over_those_Å": 1.14, "Bader_charge_e": -0.82, "Löwdin_charge_e": -0.72, "Cl–Sr": {"length_Å": 2.926, "range_Å": [2.88, 2.99], "ICOHP_eV": -0.99, "ICOBI": 0.14}}, {"atoms": "2 Cl, bonded to 2 Sr", "height_over_those_Å": 1.54, "Bader_charge_e": -0.81, "Löwdin_charge_e": -0.73, "Cl–Sr": {"length_Å": 2.846, "range_Å": [2.82, 2.88], "ICOHP_eV": -1.23, "ICOBI": 0.18}}, {"atoms": "1 Cl, bonded to 1 Sr", "height_over_those_Å": 2.47, "Bader_charge_e": -0.77, "Löwdin_charge_e": -0.6, "Cl–Sr": {"length_Å": 2.924, "ICOHP_eV": -1.0, "ICOBI": 0.14}}, {"atoms": "1 Cl, bonded to 1 Sr, with at least one of those over 0.6 Å above it", "height_over_those_Å": -0.98, "Bader_charge_e": -0.78, "Löwdin_charge_e": -0.63, "Cl–Sr": {"length_Å": 2.876, "ICOHP_eV": -0.99, "ICOBI": 0.14}}, {"atoms": "6 H, bonded to 1 O", "height_over_those_Å": 0.17, "Bader_charge_e": 0.6, "Löwdin_charge_e": 0.39, "H–O": {"length_Å": 0.97, "ICOHP_eV": -9.31, "ICOBI": 0.77}}], "lowest_and_highest_added_atom_over_the_starting_top_Å": [-2.7, 2.37], "mean_distance_to_the_nearest_like_added_atom_Å": {"Cl": 3.98, "H": 3.5}, "the_surface's_atoms": [{"atoms": "4 O, bonded to 1 H of the added atoms", "rise_Å": 0.46, "Bader_charge_e": [-1.33, -1.29], "change_of_Löwdin_charge_e": 0.16, "back_bonds_an_atom": {"before": 2.8, "kept": 1.8, "broken": 1.0, "new": {"Sr": 0.8}}, "kept_back_bonds": {"to": "Sr, Ti", "length_Å": [2.344, 2.481], "ICOHP_eV": [-2.61, -1.55], "ICOBI": [0.418, 0.201]}}, {"atoms": "2 lifted O, bonded to 1 H of the added atoms", "rise_Å": 2.46, "Bader_charge_e": [-1.33, -1.22], "change_of_Löwdin_charge_e": 0.24, "back_bonds_an_atom": {"before": 2.0, "kept": 1.0, "broken": 1.0}, "kept_back_bonds": {"to": "Sr", "length_Å": [2.532, 2.57], "ICOHP_eV": [-1.12, -1.07], "ICOBI": [0.148, 0.115]}}, {"atoms": "5 Sr, bonded to 1 Cl of the added atoms", "rise_Å": -0.1, "Bader_charge_e": [1.63, 1.62], "change_of_Löwdin_charge_e": -0.03, "back_bonds_an_atom": {"before": 6.0, "kept": 5.2, "broken": 0.8, "new": {"O": 2.0}}, "kept_back_bonds": {"to": "O", "length_Å": [2.61, 2.649], "ICOHP_eV": [-0.74, -0.65], "ICOBI": [0.095, 0.079]}}, {"atoms": "1 lifted Sr, bonded to 3 Cl of the added atoms", "rise_Å": 2.46, "Bader_charge_e": [1.63, 1.65], "change_of_Löwdin_charge_e": -0.04, "back_bonds_an_atom": {"before": 6.0, "kept": 2.0, "broken": 4.0, "new": {"O": 1.0}}, "kept_back_bonds": {"to": "O", "length_Å": [2.532, 2.562], "ICOHP_eV": [-1.04, -0.92], "ICOBI": [0.137, 0.106]}}, {"atoms": "1 lifted Sr, bonded to 4 Cl of the added atoms", "rise_Å": 2.58, "Bader_charge_e": [1.63, 1.64], "change_of_Löwdin_charge_e": -0.05, "back_bonds_an_atom": {"before": 6.0, "kept": 2.0, "broken": 4.0}, "kept_back_bonds": {"to": "O", "length_Å": [2.55, 2.552], "ICOHP_eV": [-1.01, -1.05], "ICOBI": [0.133, 0.126]}}], "broken_back_bonds_in_the_cell": 13}, "levels_eV": {"about": "The edges are the highest filled and lowest empty levels on the mesh, from the vacuum over the top face. The whole slab's are often states of its untreated back, so the upper half's take only levels with a third or more of their weight above about the starting slab's middle, and can jump by 1 eV or more as a level crosses that share. They are a thin slab's, which may be surface states, and aren't the bulk's ionisation energy or electron affinity.", "edges": {"r²SCAN+rVV10": {"before": {"whole_slab": [-4.96, -2.39], "upper_half": [-4.97, -2.39]}, "after": {"whole_slab": [-6.28, -3.89], "upper_half": [-6.28, -3.81]}}, "HSE06": {"before": {"whole_slab": [-5.65, -1.96], "upper_half": [-5.66, -1.96]}, "after": {"whole_slab": [-6.99, -3.48], "upper_half": [-6.99, -3.48]}}}, "rise_of_the_vacuum_level_over_the_held_atoms'_potential": {"r²SCAN+rVV10": 1.51, "RPBE": 1.48, "rev-vdW-DF2": 1.46, "HSE06": 1.51}}, "other_structures": {"others_that_r²SCAN+rVV10_relaxed_to_within_0.01_to_0.2_eV_a_cell": 4, "some_with_other_sites_or_bonds (which needn't be the next lowest)": [{"r²SCAN+rVV10_energy_above_this_one_eV_a_cell": 0.06, "added_atoms": "6 H bonded to 1 O; 2 Cl bonded to 1 Sr; 2 Cl bonded to 2 Sr; 2 Cl bonded to 4 Sr and 1 Ti. Broken bonds of the surface's own: 8. New ones: 2."}, {"r²SCAN+rVV10_energy_above_this_one_eV_a_cell": 0.06, "added_atoms": "6 H bonded to 1 O; 4 Cl bonded to 2 Sr; 2 Cl bonded to 4 Sr and 1 Ti. Broken bonds of the surface's own: 10. New ones: 2."}, {"r²SCAN+rVV10_energy_above_this_one_eV_a_cell": 1.85, "added_atoms": "4 Cl bonded to 1 H and 1 Sr; 4 H bonded to 1 O; 2 Cl bonded to 2 Sr; 2 H bonded to 2 Cl. Broken bonds of the surface's own: 0. New ones: 3."}]}, "structure": {"about": "Relaxed in r²SCAN+rVV10, in Cartesian Å, and without its 68 deepest atoms.", "cell": [[11.005, 0.0, 0.0], [0.0, 11.005, 0.0], [0.0, 0.0, 32.0]], "added": ["H 4.87 6.90 17.26", "H 10.94 2.08 15.92", "Cl 0.28 7.77 15.16", "H 4.90 3.83 15.10", "Cl 8.26 5.10 15.07", "Cl 2.62 0.06 15.04", "Cl 2.95 5.29 15.02", "Cl 9.35 1.07 14.69", "Cl 5.80 8.41 13.91", "H 8.58 2.57 13.19", "H 5.48 10.40 12.94", "H 0.04 3.01 12.19"], "others": ["O 4.79 7.71 16.75", "H 5.61 7.78 16.23", "O 0.63 2.75 16.04", "H 1.45 2.25 15.96", "H 6.44 3.74 15.05", "Sr 3.10 8.28 14.89", "O 5.63 3.27 14.81", "Sr 0.05 4.90 14.77", "H 10.73 2.20 13.50", "H 10.85 0.22 13.25", "O 0.25 2.94 13.13", "H 7.68 8.23 12.96", "H 2.13 2.73 12.90", "H 5.50 6.27 12.89", "O 0.08 10.76 12.43", "O 8.03 2.79 12.42", "O 2.96 2.71 12.41", "O 5.47 0.21 12.40", "O 2.64 8.17 12.40", "O 8.48 8.22 12.40", "O 5.45 5.43 12.40", "O 10.93 5.68 12.38", "Sr 5.48 2.78 12.32", "Sr 11.00 8.24 12.27", "Sr 8.25 10.96 12.22", "Sr 8.20 5.51 12.22", "Sr 2.74 0.07 12.20", "Sr 2.84 5.48 12.13", "Ti 2.80 8.26 10.57", "Ti 0.02 5.48 10.56", "O 1.38 4.13 10.53", "O 6.88 9.66 10.51", "O 6.85 4.10 10.49", "O 1.36 9.61 10.46", "O 1.40 1.34 10.39", "O 4.13 4.13 10.39", "O 9.57 4.15 10.39", "O 9.61 9.64 10.39", "Ti 8.28 2.77 10.38", "O 6.92 6.83 10.38", "O 4.08 9.69 10.38", "O 9.59 1.35 10.38", "O 6.87 1.36 10.37", "Ti 5.53 10.95 10.36", "O 1.38 6.86 10.35", "Ti 0.03 0.00 10.34", "Ti 8.23 8.25 10.32", "Ti 2.73 2.76 10.31", "Ti 5.53 5.53 10.30", "O 4.13 1.39 10.28", "O 9.62 6.90 10.27", "O 4.09 6.84 10.26"]}, "beyond_DFT": {"method": "The RPA is exact exchange and the random-phase approximation's correlation on PBEsol's orbitals, in our DFT code, as single points without spin on the r²SCAN+rVV10 structures, and rSE adds renormalised single excitations. The slabs have one shifted k-point, or 2×2 where that needed a large correction, and 10 Å or more of vacuum, and the response a cutoff of 200 eV, with our DFT code's own corrections for the mesh and that cutoff. A 2×2 mesh moved three such energies by at most 2%, and six with large corrections by 1 to 22% (about 0.02 eV at most). 400 eV moved three on Si(100) by about 1%. These values haven't been checked against measurements.", "k_mesh": "1×1", "reaction": "HCl(g) → HCl(surface, split or whole)", "mean_from_the_starting_surface_eV": {"RPA": -1.6, "RPA+rSE": -1.65}, "doubts": ["rSE may overbind on a metal with an empty d shell: against 13 measured adsorptions on TiO₂ it did so by a mean 29% (0.23 eV), where the plain RPA erred by 8%."]}, "run_times": ["r²SCAN+rVV10 relaxation of the starting surface in our DFT code, with other functionals' single points, 2 runs (120 atoms): 995 to 2,414 s each on 16 vCPUs (Intel Xeon).", "r²SCAN+rVV10 relaxations of a gas in our DFT code, with other functionals' single points, 3 runs (2 to 3 atoms): 291 to 800 s each on 8 vCPUs (AMD EPYC).", "relaxations with the treatment undone, on the learned potential PET-MAD-S (1.6): 32 s on 16 vCPUs (Intel Xeon 6975P-C).", "HSE06 single points in our DFT code, from r²SCAN+rVV10's states, 2 runs (120 to 132 atoms): 66 to 124 s each on one H100.", "basin hopping on the learned potentials PET-MAD-XS and PET-MAD-S (1.6), 4 runs (132 atoms): 2,117 to 3,888 s each on 16 vCPUs (AMD EPYC, Intel Xeon).", "random changes to structures, with no calculation: 11 s on 4 vCPUs (Intel Xeon).", "relaxations with a learned potential, and not DFT, 2 runs (132 atoms): 5 to 45 s each on one shared H100.", "r²SCAN+rVV10 relaxations of a coverage's candidates in our DFT code, with other functionals' single points, 2 runs (132 atoms): 2,585 to 4,645 s each on 16 vCPUs (AMD EPYC, AMD EPYC 9755).", "r²SCAN+rVV10 relaxations of the surfaces that products leave behind, in our DFT code, with other functionals' single points (129 atoms): 2,959 s on 16 vCPUs (AMD EPYC 9755).", "the RPA on PBEsol's orbitals, in our DFT code, 3 runs (2 to 132 atoms): 12 to 75 s each on one H100."]}